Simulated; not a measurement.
{"formula": "SrRhRuO6", "space_group": "P312", "property": "altermagnetism and spin splitting", "method": {"name": "r²SCAN", "program": "dft", "known_error": "Its classing of a given order agreed with a second analysis for all 137 antiferromagnets in our tests, so it is as sure as the calculated order and structure."}, "notes": ["The remaining notes are on the crystal's structure and ground state.", "The ground state leaves out spin–orbit coupling, which is strong on Rh and Ru, and can change or remove the moments, and with them the order and any gap.", "r²SCAN can choose the wrong magnetic order, or give one to a crystal that really has none."], "caution": "The crystal's structure or ground state is in some doubt; see the notes after the results.", "values": {"is_altermagnet": false, "largest_spin_moment_within_a_sphere_μB": 1.15}, "structure": {"cell": {"a": 5.214, "c": 5.233}, "sites": [["Sr", "1a", 0, 0, 0], ["Rh", "1d", "1/3", "2/3", 0.5], ["Ru", "1f", "2/3", "1/3", 0.5], ["O", "6l", 0.3868, 0.0049, 0.2975]], "relaxed_in": "r²SCAN", "starting_structure": "a calculated one from the Alexandria database"}, "ground_state": {"method": "r²SCAN", "program": "dft", "energy_above_hull_meV_per_atom": 28, "magnetic_order": "antiferromagnetic"}, "notes_on_the_results": {"notes": ["In the calculated order, spins are opposed in all of the Rh–Ru pairs at 3.01 Å. The real crystal's pattern can be another.", "It isn't an altermagnet, since a translation takes one spin's atoms to the other's, which makes the two spins' bands the same at every k-point. None of the orders that were searched is one.", "The remaining notes are on the crystal's structure and ground state.", "Without a U, the gap in r²SCAN of a compound with moments on an open d shell can be several times too narrow."]}}